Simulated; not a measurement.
{"reaction": "V(SiMe3)4 → V(SiMe3)3 + SiMe3", "what": "Loss of SiMe3 from tetrakis(trimethylsilyl)vanadium as a radical, in the gas", "ligands": {"SiMe3": "trimethylsilyl"}, "about": "Each species is calculated as one uncharged molecule in vacuum, in its lowest form found, whatever its form in a real solid, liquid or vapour. Molecules are chosen to fill series, and some have never been made.", "series": ["Loss of SiMe3 from M(SiMe3)4 as a radical, in the gas", "Loss of X from VX4 as a radical, in the gas"], "method": {"program": "The DFT code, in Gaussian basis sets, with all electrons and scalar relativity (X2C).", "structures": "Shapes, conformers and spins were searched with the learned potential OrbMol-v2. The lowest few of each spin were then relaxed in PBE0-D3(BJ), which also gave the harmonic vibrations. That used x2c-TZVPPall on C and H, and the energies' basis on other atoms.", "energies": "Single points on those structures, each with a search for lower electronic states, in x2c-TZVPPall (quadruple zeta from K on) with added diffuse functions, and with no counterpoise correction. Open shells are unrestricted, and so is a singlet where that lowers it. Each species has the spin that is lowest in ωB97M-V, which is the main method. ωB97M(2) is a double hybrid. Its second-order term can fail badly for a partly filled d shell, above all in the first row.", "thermal_terms": "An ideal gas at 1 bar, of rigid rotors with PBE0-D3(BJ)'s unscaled harmonic vibrations. The entropy of modes under about 100 cm⁻¹ is damped by Grimme's formula. Only one conformer counts, so entropies and free energies of floppy molecules are rough. All the methods share these terms, and the spin–orbit shift.", "charges_and_bond_orders": "Intrinsic charges and spin populations come from the DFT code's own form of intrinsic atomic orbitals, and bond orders are Wiberg–Mayer indices in similar orbitals.", "spin_orbit_coupling": "Only degenerate radicals' first-order lowering is counted, from their PBE0 orbitals, or for a free atom from the DFT code's built-in PBE atom."}, "check_against_measurements": "This reaction counts as unchecked, as the check had too few cases like it. On 30 measured transition metals' bond enthalpies (nearly all to F, Cl or methyl, and none of them to Zr or Hf), ωB97M-V is off by a mean of 18 kJ/mol (4.8%), and passes the marks that were set beforehand.", "check_of_the_search": "Of 139 random reactions that were searched again, with 2.5 times the effort and other random starts, 0 of 263 species and 2 of 32 saddles came out over 4 kJ/mol lower. The largest fall in a barrier was 41 kJ/mol (13%). The reaction enthalpies moved by a mean of 0.1 kJ/mol (0.04%). That leaves out 1 whose repeat hadn't ended.", "products_less_reactants": {"enthalpy_at_298_K_kJ_per_mol": {"ωB97M-V": 164.6, "PBE0-D3(BJ)": 159.1, "r²SCAN-D4": 164.8, "ωB97M(2)": 185.0}, "agreement": "The 4 values agree on its sign. They span 26 kJ/mol, or 16% of ωB97M-V's.", "its_parts_kJ_per_mol": {"ωB97M-V electronic energy": 172.1, "spin–orbit shift": 0.0, "PBE0-D3(BJ) zero-point energy": -3.5, "heating to 298 K": -4.1}, "PBE0-D3(BJ)_entropy_at_298_K_J_per_mol_K": 165, "ωB97M-V_Gibbs_energy_at_1_bar_kJ_per_mol": {"298 K": 115, "500 K": 78, "700 K": 41}, "D3(BJ)_dispersion's_part_of_PBE0's_value_kJ_per_mol": 33.8}, "the_broken_bond_in_PBE0-D3(BJ)": {"ligand": "SiMe3", "distances_Å": {"V–Si": 2.546}, "bond_order": 0.81, "relaxed_force_constant_N_per_m": 105, "ligand's_intrinsic_charge_e": -0.27, "ligand's_Bader_charge_e": -0.34, "electronic_energy_to_part_the_unrelaxed_fragments_kJ_per_mol": 183, "their_relaxation_afterwards_kJ_per_mol": {"the rest": -12, "the ligand": -5}}, "ceilings_on_the_rate": {"method": "A rough ceiling, as no path was searched: the equilibrium constant, times the rate at which the two products would rejoin if every collision of hard spheres 5 Å across did so, and at most kT/h. A barrier to rejoining, a change of spin or the need to line up makes the real rate lower, perhaps by powers of ten. It's the forward rate alone, in the high-pressure limit, so a small molecule at a reactor's pressure can be far slower, and a surface far faster. The rates aren't checked against measurements, and an error of 10 kJ/mol changes one 8-fold at 300 °C. The methods share their entropies, whose error can be tenfold too, and isn't in the spread.", "200 °C": {"log10_of_the_rate_per_s": {"ωB97M-V": 0.5, "PBE0-D3(BJ)": 1.1, "r²SCAN-D4": 0.5, "ωB97M(2)": -1.7}, "spread_across_methods_in_powers_of_ten": 2.9, "in_ωB97M-V": {"set_by": "the products' parting", "ΔH_kJ_per_mol": 161, "log10_of_the_prefactor_of_exp(−ΔH/RT)_per_s": 18.3}}, "300 °C": {"log10_of_the_rate_per_s": {"ωB97M-V": 3.8, "PBE0-D3(BJ)": 4.3, "r²SCAN-D4": 3.7, "ωB97M(2)": 1.9}, "spread_across_methods_in_powers_of_ten": 2.4, "in_ωB97M-V": {"set_by": "the products' parting", "ΔH_kJ_per_mol": 159, "log10_of_the_prefactor_of_exp(−ΔH/RT)_per_s": 18.3}}, "400 °C": {"log10_of_the_rate_per_s": {"ωB97M-V": 6.0, "PBE0-D3(BJ)": 6.5, "r²SCAN-D4": 6.0, "ωB97M(2)": 4.5}, "spread_across_methods_in_powers_of_ten": 2.0, "in_ωB97M-V": {"set_by": "the products' parting", "ΔH_kJ_per_mol": 158, "log10_of_the_prefactor_of_exp(−ΔH/RT)_per_s": 18.3}}}, "species": [{"species": "V(SiMe3)4", "name": "tetrakis(trimethylsilyl)vanadium", "formula": "C12H36Si4V", "spin": "doublet", "⟨S²⟩_in_ωB97M-V": 0.803, "starts_relaxed": {"by the learned potential": 32, "by DFT, until clearly higher": 2}, "in_PBE0-D3(BJ)": {"bonds_to_the_centre": [{"ligand": "SiMe3", "count": 2, "distances_Å": {"V–Si": 2.546}, "bond_order": 0.81, "relaxed_force_constant_N_per_m": 105, "ligand's_intrinsic_charge_e": -0.27}, {"ligand": "SiMe3", "count": 2, "distances_Å": {"V–Si": 2.398}, "bond_order": 0.62, "relaxed_force_constant_N_per_m": 135, "ligand's_intrinsic_charge_e": -0.04}], "angles_degrees": {"Si–V–Si": [77, 112, 113, 114, 117, 118]}, "centre's_charge_e": {"intrinsic": 0.61, "Bader": 0.9}, "centre's_intrinsic_spin_population": 1.36, "dipole_moment_D": 2.85, "highest_filled_level_eV": -4.88, "orbital_gap_eV": 2.7, "zero_point_energy_kJ_per_mol": 1163.3, "entropy_at_298_K_J_per_mol_K": 864, "strongest_harmonic_infrared_bands_[cm⁻¹,km/mol]": [[833, 550], [842, 339], [853, 323], [3030, 125], [3108, 96]], "atoms_Å": "V 0.000 0.000 0.000; C 2.761 -1.324 1.924; Si 2.465 0.045 0.638; C 3.680 -0.283 -0.778; C 2.986 1.680 1.441; H 3.816 -1.356 2.212; H 2.497 -2.311 1.534; H 2.174 -1.158 2.830; H 3.594 0.478 -1.558; H 3.498 -1.255 -1.242; H 4.713 -0.275 -0.415; H 2.882 2.512 0.742; H 4.033 1.638 1.757; H 2.379 1.907 2.320; C 0.369 -0.737 -2.425; Si -0.622 -1.914 -1.303; C -2.300 -2.282 -2.052; C 0.362 -3.489 -1.023; H -0.234 -0.355 -3.250; H 1.273 -1.207 -2.813; H 0.750 0.185 -1.914; H -2.193 -2.780 -3.020; H -2.884 -2.937 -1.402; H -2.868 -1.362 -2.203; H 0.504 -4.028 -1.963; H -0.147 -4.154 -0.324; H 1.348 -3.262 -0.612; C -2.314 1.976 -1.974; Si -0.898 2.264 -0.738; C 0.411 3.304 -1.629; C -1.613 3.344 0.644; H -2.738 2.931 -2.298; H -3.123 1.389 -1.532; H -1.968 1.446 -2.865; H -0.019 4.245 -1.984; H 0.822 2.776 -2.492; H 1.241 3.547 -0.962; H -2.438 2.840 1.155; H -0.856 3.581 1.395; H -1.996 4.288 0.245; C -0.712 0.232 2.451; Si -1.527 -1.160 1.440; C -3.353 -0.784 1.214; C -1.271 -2.817 2.278; H 0.012 0.865 1.873; H -1.443 0.951 2.822; H -0.120 -0.158 3.278; H -3.832 -1.523 0.569; H -3.870 -0.786 2.177; H -3.493 0.198 0.758; H -1.713 -3.624 1.690; H -0.208 -3.031 2.398; H -1.736 -2.829 3.267"}}, {"species": "V(SiMe3)3", "name": "tris(trimethylsilyl)vanadium", "formula": "C9H27Si3V", "spin": "triplet", "⟨S²⟩_in_ωB97M-V": 2.031, "spins_tried": ["singlet", "triplet"], "electronic_energies_of_other_low_spins_over_this_one_kJ_per_mol": {"broken-symmetry singlet (a mixture of spins, with ⟨S²⟩ = 0.99 in ωB97M-V)": {"ωB97M-V": 38.0, "PBE0-D3(BJ)": 41.4, "r²SCAN-D4": 35.2, "ωB97M(2)": 27.3}}, "starts_relaxed": {"by the learned potential": 74, "by DFT, until clearly higher": 5}, "in_PBE0-D3(BJ)": {"bonds_to_the_centre": [{"ligand": "SiMe3", "count": 2, "distances_Å": {"V–Si": 2.398}, "bond_order": 0.55, "relaxed_force_constant_N_per_m": 144, "ligand's_intrinsic_charge_e": -0.13}, {"ligand": "SiMe3", "count": 1, "distances_Å": {"V–Si": 2.429}, "bond_order": 0.62, "relaxed_force_constant_N_per_m": 133, "ligand's_intrinsic_charge_e": -0.39}], "angles_degrees": {"Si–V–Si": [76, 135, 138]}, "centre's_charge_e": {"intrinsic": 0.65, "Bader": 0.89}, "centre's_intrinsic_spin_population": 2.1, "dipole_moment_D": 2.05, "highest_filled_level_eV": -4.33, "orbital_gap_eV": 2.83, "zero_point_energy_kJ_per_mol": 872.4, "entropy_at_298_K_J_per_mol_K": 692, "strongest_harmonic_infrared_bands_[cm⁻¹,km/mol]": [[842, 116], [854, 128], [860, 338], [879, 110], [1270, 74]], "atoms_Å": "V 0.000 0.000 0.000; C -1.971 1.228 -2.964; Si -0.281 0.972 -2.174; C 0.219 -0.855 -2.329; C 0.982 2.077 -3.019; H -2.705 0.526 -2.564; H -1.926 1.089 -4.047; H -2.341 2.237 -2.770; H 0.293 -1.421 -1.337; H 1.204 -1.005 -2.771; H -0.521 -1.439 -2.877; H 0.722 3.130 -2.891; H 1.977 1.927 -2.596; H 1.031 1.873 -4.092; C 1.074 3.553 0.477; Si -0.350 2.325 0.452; C -1.968 3.263 0.255; C -0.375 1.326 2.072; H 1.181 4.045 -0.492; H 2.019 3.055 0.701; H 0.910 4.328 1.231; H -1.988 3.802 -0.696; H -2.824 2.585 0.265; H -2.103 3.995 1.055; H -1.347 1.351 2.565; H 0.397 1.640 2.776; H -0.159 0.210 1.963; C 2.388 -0.299 0.413; Si 1.274 -1.791 1.033; C 2.006 -3.331 0.206; C 1.689 -1.977 2.873; H 2.961 0.103 1.250; H 1.919 0.619 -0.033; H 3.079 -0.634 -0.363; H 1.447 -4.222 0.503; H 1.957 -3.264 -0.884; H 3.051 -3.485 0.492; H 1.108 -2.792 3.312; H 2.748 -2.205 3.028; H 1.450 -1.070 3.433"}}, {"species": "SiMe3", "name": "trimethylsilyl radical", "formula": "C3H9Si", "smiles": "C[Si](C)C", "spin": "doublet", "⟨S²⟩_in_ωB97M-V": 0.751}], "run_times": ["search over shapes, conformers and spins, with the learned potential OrbMol-v2, 3 runs (13 to 53 atoms): 19 to 844 s each on 4 vCPUs (AMD EPYC).", "PBE0-D3(BJ) relaxations and vibrations, in the DFT code (53 atoms): 2,571 s on 32 vCPUs (Intel Xeon).", "single points in four functionals, with PBE0's charges and bond orders, in the DFT code (53 atoms): 756 s on 32 vCPUs (AMD EPYC).", "PBE0-D3(BJ) relaxations and vibrations, in the DFT code (40 atoms): 5,999 s on 16 vCPUs (AMD EPYC).", "single points in four functionals, with PBE0's charges and bond orders, in the DFT code, 2 runs (40 atoms): 876 to 1,761 s each on 16 vCPUs (AMD EPYC).", "PBE0-D3(BJ) relaxations and vibrations, in the DFT code (13 atoms): 36 s on 4 vCPUs (AMD EPYC).", "single points in four functionals, with PBE0's charges and bond orders, in the DFT code (13 atoms): 38 s on 4 vCPUs (AMD EPYC).", "PBE0-D3(BJ) single points of the two unrelaxed fragments, in the DFT code (40 atoms): 46 s on 16 vCPUs (AMD EPYC)."]}